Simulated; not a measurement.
{"material": "amorphous SiO₂/largely crystalline HfO₂ with an oxide layer of 50% Dy and 50% Nd", "family": "dipole layers between amorphous silica and largely crystalline hafnia", "design": {"dopant": "Dy", "codopant": "Nd", "share": 50}, "added_cations_1e14_per_cm2": {"Dy": 3.63, "Nd": 3.63}, "method": "Learned potentials made this structure. NEP89 quenched the two films, and PET-MAD relaxed them, and then, with every mass set to 25 u, melted the middle of the stack at 5000 K, held it at 3200 K for 4.5 ps, cooled it to 1400 K in 9 ps and then to 100 K, and relaxed it. r²SCAN in our DFT code at 500 eV (PAW, Γ point, dipole correction) then relaxed it for up to 12 steps, towards 0.12 eV/Å. Atoms tagged 0 stayed where the potentials put them, and those tagged 2 moved as one body. The undoped stacks' and crystalline oxides' values were calculated beforehand in our DFT code, with the same PAW files. A threshold shift is the vacuum step of a blank, which is the same stack with a layer of HfO₂, less this stack's. The learned potential is poor for open 4f shells, so it melted Y in place of Dy, and only the DFT relaxation tells the two apart. There Dy is trivalent, with its 4f electrons held in the core, so their levels are left out of the gap. The learned potential is poor for open 4f shells, so it melted La in place of Nd, and only the DFT relaxation tells the two apart. There Nd is trivalent, with its 4f electrons held in the core, so their levels are left out of the gap.", "check_against_measurements": "This method missed its check: for six elements, differences between mean shifts were 0.32 V off, where 0.25 was allowed and predicting no change gives 0.44. That supports a large change's direction, and not its size. The other quantities are unchecked. Measured with Dy alone, in other stacks: about −0.25 V from a 1 nm cap, of which an unknown share reached the interface (Van Elshocht et al., Journal of Vacuum Science and Technology B 27, 209, 2009). No measured shift was compared for Nd.", "limits": "There is no silicon channel, gate metal or fixed charge, and the layer was put at the interface by hand. The potentials have no explicit long-range electrostatics. PET-MAD's energies favour large dipoles more than r²SCAN's do, so it probably exaggerates differences between layers. The slab's free faces can set its gap. The melt's height is fixed by an assumed volume for each oxide, which the added thickness mostly repeats.", "note": "This is one small glass. Its step scatters from glass to glass by 0.6 to 1.2 V, depending on the layer, so only the mean of many is a prediction. A state's shares are as our DFT code divides it among the atoms, and another division would give other shares.", "caution": "Some of these results are doubtful; see the notes after them.", "zero_of_the_shifts": "The blank only adds HfO₂ to HfO₂, which should shift nothing, yet its vacuum step lies 0.26 ± 0.05 V from that of the stack with no layer, for an unknown cause. So the zero of these shifts is unsure by about that much, and those from the blank were mostly more negative than the measured ones.", "threshold_shift_of_all_cells_V": {"mean": -0.592, "standard_error": 0.069, "cells": 128, "mean_from_the_stack_with_no_layer": -0.327}, "r2SCAN": {"vacuum_step_hafnia_less_silica_eV": -1.201, "slab_gap_eV": 3.628, "highest_filled_state_shares": {"O": 0.96, "Si": 0.02, "Hf": 0.0, "Dy": 0.01, "Nd": 0.0}, "lowest_empty_state_shares": {"O": 0.49, "Si": 0.0, "Hf": 0.48, "Dy": 0.02, "Nd": 0.01}, "threshold_shift_V": -0.417, "largest_force_left_eV_per_angstrom": 0.069, "dopants": {"Dy": {"effective_coordination_number": 5.41, "oxygen_bond_angstrom": 2.272, "share_of_its_oxygens_on_Si": 0.4, "share_of_its_oxygens_on_Hf": 0.65}, "Nd": {"effective_coordination_number": 5.71, "oxygen_bond_angstrom": 2.418, "share_of_its_oxygens_on_Si": 0.43, "share_of_its_oxygens_on_Hf": 0.65}}, "Si_O_Si_bridges": 42, "oxygens_on_one_Si": 12, "O_O_bonds": 0}, "structure_from_the_learned_potentials": {"cell_angstrom": [10.5, 10.5, 29.0], "elements": "O O O O Si O Si O O O O O Si O O Si Si Si O Si Si O O O Si O Si O O Si O O O Si O O O O O Si Si O O Si O O O O O Si Si O O O O O O Si Si O Si O O O Si Si O O Si O O Si O O Hf Hf O O O O O O O O O Hf Hf O Hf O Hf Hf Hf Hf O O Hf O Hf O O O O O O O O Hf Hf O Hf Hf Hf O O O Hf O O O O O O Hf O Hf O O O O O O Hf Hf O O O Hf O O O O Hf Hf Dy O Dy Dy O Nd O Dy O O O O O O Nd O O O Nd Nd", "tags": "10110000110111101011100100001110110111110001000101110100000011100101001011211212112221121211122221221211121222221122222121121111121221211112221211111111111111111111", "positions_angstrom": [[4.217, 8.093, 10.182], [8.443, 6.073, 7.705], [5.251, 0.561, 15.285], [5.336, 9.848, 11.812], [9.724, 2.888, 8.186], [2.887, 0.908, 7.89], [4.263, 3.494, 6.858], [10.034, 6.24, 5.695], [0.634, 9.19, 10.093], [1.328, 2.292, 12.759], [4.219, 4.968, 6.191], [10.208, 6.406, 10.122], [3.493, 1.819, 9.156], [5.094, 5.628, 10.05], [1.03, 6.444, 12.474], [7.697, 0.242, 5.716], [2.103, 3.119, 11.585], [8.454, 5.959, 6.071], [7.107, 1.293, 11.27], [1.039, 5.891, 10.947], [3.683, 0.208, 15.667], [3.634, 6.554, 8.053], [2.22, 6.694, 5.889], [1.14, 9.744, 12.646], [1.938, 1.7, 6.804], [7.77, 4.581, 5.481], [6.352, 8.117, 5.975], [4.83, 7.526, 5.831], [7.799, 5.444, 10.141], [5.945, 0.318, 10.641], [8.715, 2.907, 12.272], [3.028, 2.708, 6.102], [8.901, 8.778, 8.842], [9.087, 5.638, 9.167], [8.655, 2.882, 6.998], [8.988, 2.159, 9.474], [4.116, 7.579, 12.769], [1.851, 3.562, 14.924], [2.397, 2.155, 10.306], [8.717, 1.83, 11.058], [7.491, 9.409, 8.359], [9.236, 10.458, 5.272], [0.541, 7.594, 7.79], [1.574, 2.063, 14.363], [6.641, 9.567, 5.243], [3.904, 3.24, 8.45], [10.012, 4.357, 8.821], [6.665, 9.831, 9.632], [6.643, 8.289, 7.558], [3.868, 6.607, 9.621], [6.449, 5.772, 10.993], [9.879, 0.742, 11.332], [7.672, 0.173, 7.35], [9.243, 9.022, 12.289], [0.144, 10.117, 7.557], [0.609, 8.67, 5.388], [5.844, 3.1, 6.687], [0.024, 8.908, 8.638], [0.727, 7.261, 6.189], [7.322, 1.73, 5.164], [10.46, 9.71, 11.511], [3.389, 3.825, 12.194], [2.449, 6.162, 10.247], [1.306, 0.767, 5.632], [0.179, 10.134, 5.927], [5.033, 8.242, 11.602], [0.671, 2.4, 7.605], [6.25, 4.822, 12.273], [3.73, 6.478, 6.456], [7.495, 7.1, 5.429], [4.778, 1.139, 9.88], [7.357, 3.101, 6.07], [7.621, 0.247, 17.932], [10.247, 5.469, 20.135], [7.424, 7.115, 23.408], [6.916, 3.474, 19.877], [2.459, 6.787, 17.641], [8.572, 1.865, 23.836], [0.371, 5.653, 15.504], [8.898, 3.617, 22.023], [5.305, 9.002, 17.221], [10.175, 9.05, 20.096], [3.322, 5.362, 23.834], [0.925, 3.612, 21.83], [0.886, 8.865, 23.789], [9.044, 9.129, 18.354], [9.415, 6.977, 15.698], [8.574, 8.863, 23.836], [3.733, 3.665, 19.242], [6.173, 3.617, 21.824], [1.983, 4.87, 16.474], [6.788, 10.062, 16.283], [5.881, 6.94, 19.574], [7.425, 3.615, 23.41], [3.328, 8.869, 23.833], [6.132, 8.867, 23.778], [4.764, 8.867, 22.303], [7.71, 7.692, 19.059], [10.016, 8.866, 22.314], [3.327, 1.866, 23.832], [7.296, 5.413, 20.018], [3.644, 3.615, 22.015], [2.788, 1.039, 14.587], [3.539, 3.987, 17.343], [10.185, 1.838, 20.225], [3.648, 7.116, 22.023], [8.322, 8.721, 16.314], [4.764, 1.867, 22.303], [7.428, 0.114, 23.41], [0.883, 1.867, 23.791], [10.015, 1.866, 22.315], [2.177, 3.614, 23.413], [3.96, 7.504, 16.633], [10.393, 0.126, 17.973], [8.897, 7.118, 22.018], [6.127, 5.366, 23.78], [2.177, 7.115, 23.414], [6.174, 7.114, 21.822], [0.926, 7.118, 21.829], [2.198, 4.872, 19.683], [3.647, 0.118, 22.016], [3.326, 9.093, 15.387], [8.708, 3.612, 18.9], [2.182, 0.115, 23.415], [3.296, 6.267, 15.174], [0.996, 0.275, 19.674], [4.813, 5.231, 20.154], [0.584, 3.816, 17.623], [10.086, 7.332, 17.968], [0.88, 5.37, 23.782], [5.427, 6.331, 17.54], [8.57, 5.368, 23.833], [4.761, 5.365, 22.305], [8.805, 5.868, 18.773], [6.131, 1.868, 23.777], [2.345, 9.335, 19.448], [2.216, 2.102, 19.505], [0.605, 3.594, 19.645], [7.706, 3.256, 15.74], [8.9, 0.115, 22.024], [0.926, 0.114, 21.834], [6.175, 0.115, 21.824], [6.376, 4.616, 16.556], [10.011, 5.369, 22.309], [9.697, 10.049, 14.158], [5.416, 4.227, 14.888], [4.355, 5.31, 13.334], [2.017, 8.076, 13.736], [0.16, 1.513, 14.959], [9.322, 2.133, 16.972], [5.982, 3.524, 18.165], [1.428, 7.222, 19.563], [6.4, 7.352, 11.465], [3.367, 0.604, 17.178], [8.112, 5.695, 16.898], [8.645, 6.154, 14.135], [4.924, 8.556, 20.141], [7.886, 0.6, 14.898], [10.045, 4.618, 13.465], [0.936, 4.249, 11.192], [5.063, 2.181, 20.126], [0.218, 8.366, 14.985], [4.424, 0.034, 19.072], [6.683, 2.443, 13.825]]}, "structure_after_r2SCAN": {"cell_angstrom": [10.5, 10.5, 29.0], "elements": "O O O O Si O Si O O O O O Si O O Si Si Si O Si Si O O O Si O Si O O Si O O O Si O O O O O Si Si O O Si O O O O O Si Si O O O O O O Si Si O Si O O O Si Si O O Si O O Si O O Hf Hf O O O O O O O O O Hf Hf O Hf O Hf Hf Hf Hf O O Hf O Hf O O O O O O O O Hf Hf O Hf Hf Hf O O O Hf O O O O O O Hf O Hf O O O O O O Hf Hf O O O Hf O O O O Hf Hf Dy O Dy Dy O Nd O Dy O O O O O O Nd O O O Nd Nd", "tags": "10110000110111101011100100001110110111110001000101110100000011100101001011211212112221121211122221221211121222221122222121121111121221211112221211111111111111111111", "positions_angstrom": [[4.285, 8.127, 10.121], [8.443, 6.073, 7.705], [5.404, 0.587, 14.904], [5.371, 9.831, 11.799], [9.724, 2.888, 8.186], [2.887, 0.908, 7.89], [4.263, 3.494, 6.858], [10.034, 6.24, 5.695], [0.621, 9.177, 10.1], [1.283, 2.33, 12.629], [4.219, 4.968, 6.191], [10.206, 6.43, 10.091], [3.488, 1.812, 9.139], [5.097, 5.646, 10.051], [1.07, 6.406, 12.43], [7.697, 0.242, 5.716], [2.07, 3.1, 11.433], [8.454, 5.959, 6.071], [7.098, 1.325, 11.271], [1.045, 5.911, 10.888], [3.84, 0.306, 15.365], [3.634, 6.554, 8.053], [2.22, 6.694, 5.889], [1.186, 9.833, 12.592], [1.938, 1.7, 6.804], [7.77, 4.581, 5.481], [6.352, 8.117, 5.975], [4.83, 7.526, 5.831], [7.804, 5.397, 10.116], [5.942, 0.334, 10.643], [8.742, 2.938, 12.225], [3.028, 2.708, 6.102], [8.898, 8.777, 8.838], [9.087, 5.635, 9.157], [8.655, 2.882, 6.998], [8.936, 2.184, 9.445], [4.186, 7.512, 12.664], [2.014, 3.727, 14.626], [2.291, 2.092, 10.188], [8.708, 1.848, 11.024], [7.491, 9.409, 8.359], [9.236, 10.458, 5.272], [0.541, 7.594, 7.79], [1.697, 2.182, 14.21], [6.641, 9.567, 5.243], [3.904, 3.24, 8.45], [10.012, 4.357, 8.821], [6.671, 9.873, 9.619], [6.643, 8.289, 7.558], [3.893, 6.637, 9.608], [6.473, 5.761, 10.975], [9.87, 0.76, 11.239], [7.672, 0.173, 7.35], [9.284, 9.1, 12.361], [0.144, 10.117, 7.557], [0.609, 8.67, 5.388], [5.844, 3.1, 6.687], [0.024, 8.908, 8.638], [0.727, 7.261, 6.189], [7.322, 1.73, 5.164], [10.467, 9.76, 11.507], [3.423, 3.738, 11.941], [2.46, 6.237, 10.232], [1.306, 0.767, 5.632], [0.179, 10.134, 5.927], [5.107, 8.227, 11.542], [0.671, 2.4, 7.605], [6.236, 4.79, 12.226], [3.73, 6.478, 6.456], [7.495, 7.1, 5.429], [4.754, 1.154, 9.914], [7.357, 3.101, 6.07], [7.666, 0.273, 17.693], [10.292, 5.469, 19.796], [7.465, 7.115, 23.056], [6.987, 3.466, 19.551], [2.493, 6.839, 17.375], [8.612, 1.865, 23.484], [0.315, 5.559, 15.396], [8.939, 3.616, 21.671], [5.374, 9.081, 16.966], [10.243, 9.06, 19.767], [3.362, 5.361, 23.482], [0.965, 3.612, 21.478], [0.926, 8.864, 23.437], [9.089, 9.15, 18.065], [9.438, 6.968, 15.394], [8.614, 8.863, 23.484], [3.798, 3.639, 18.898], [6.213, 3.617, 21.472], [2.02, 4.928, 16.328], [6.872, 10.119, 16.022], [5.914, 6.957, 19.249], [7.465, 3.615, 23.058], [3.368, 8.868, 23.48], [6.172, 8.866, 23.425], [4.804, 8.867, 21.951], [7.748, 7.728, 18.78], [10.056, 8.866, 21.962], [3.367, 1.866, 23.48], [7.314, 5.414, 19.684], [3.684, 3.615, 21.663], [2.942, 1.181, 14.325], [3.628, 3.993, 17.005], [10.199, 1.837, 19.863], [3.688, 7.116, 21.671], [8.416, 8.802, 15.968], [4.804, 1.867, 21.951], [7.468, 0.114, 23.057], [0.923, 1.867, 23.439], [10.056, 1.866, 21.963], [2.218, 3.614, 23.061], [3.982, 7.593, 16.377], [10.437, 0.124, 17.622], [8.937, 7.118, 21.666], [6.168, 5.366, 23.428], [2.218, 7.115, 23.062], [6.214, 7.114, 21.47], [0.967, 7.118, 21.477], [2.227, 4.857, 19.213], [3.688, 0.118, 21.664], [3.41, 9.203, 15.125], [8.749, 3.648, 18.543], [2.222, 0.115, 23.063], [3.286, 6.341, 14.963], [1.047, 0.314, 19.318], [4.83, 5.236, 19.808], [0.644, 3.672, 17.285], [10.121, 7.358, 17.694], [0.92, 5.37, 23.429], [5.439, 6.39, 17.225], [8.61, 5.368, 23.481], [4.801, 5.365, 21.953], [8.823, 5.904, 18.464], [6.172, 1.868, 23.424], [2.397, 9.381, 19.07], [2.272, 2.078, 19.198], [0.641, 3.593, 19.292], [7.815, 3.431, 15.48], [8.94, 0.115, 21.672], [0.966, 0.114, 21.482], [6.215, 0.114, 21.471], [6.386, 4.661, 16.29], [10.052, 5.368, 21.957], [9.86, 10.1, 14.208], [5.396, 4.172, 14.684], [4.248, 5.22, 13.194], [2.094, 8.102, 13.561], [0.33, 1.634, 14.9], [9.319, 2.131, 16.699], [6.017, 3.535, 17.873], [1.406, 7.3, 19.231], [6.481, 7.356, 11.398], [3.598, 0.753, 16.874], [8.075, 5.83, 16.617], [8.748, 6.16, 13.812], [4.944, 8.556, 19.812], [8.079, 0.799, 14.854], [10.181, 4.559, 13.354], [0.937, 4.268, 11.081], [5.11, 2.14, 19.789], [0.368, 8.322, 14.873], [4.461, 0.04, 18.798], [6.776, 2.545, 13.66]]}, "notes_on_the_results": {"known_limit": "Where our DFT code holds a lanthanide's 4f shell in the core, it uses pslibrary's PAW files with an added f projector. That projector was set by agreement with VASP, so a repeat in VASP isn't wholly independent. "}, "run_times": ["melt and quench of 2 cells with the learned potential PET-MAD, 64 runs (164 atoms): 3,372 to 6,911 s each on 4 vCPUs (AMD EPYC).", "r²SCAN relaxation in our DFT code, 128 runs (164 atoms): 130 to 1,704 s each on 16 vCPUs (AMD EPYC, Intel Xeon).", "HSE06 single point in our DFT code, 4 runs (164 atoms): 450 to 790 s each on 16 vCPUs (AMD EPYC)."]}